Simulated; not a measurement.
{"formula": "KCe2Te4Se2", "space_group": "C2/m", "property": "band gap", "method": {"name": "HSE06, without phonons or spin–orbit coupling", "program": "dft", "known_error": "In our tests HSE06 left no gap in two magnets that are measured to have one of about 1 eV or more."}, "notes": ["The calculation keeps the crystal's symmetry, so it could miss a gap that needs orbitals or charges to order, or atoms to pair.", "The remaining notes are on the crystal's structure and ground state.", "r²SCAN leaves the 4f electron of trivalent Ce at the Fermi level, which can make an insulator a metal. A partly filled 4f shell has several states in r²SCAN, and a calculation can end in one that is up to 0.1 eV per atom above the lowest.", "r²SCAN+rVV10 can give a metal moments that are too large, or that the real one lacks, and can choose the wrong order."], "structure": {"cell": {"a": 23.325, "b": 4.392, "c": 5.924, "beta": 103.1}, "sites": [["K", "2a", 0, 0, 0], ["Ce", "4i", 0.1892, 0, 0.6914], ["Te", "4i", 0.389, 0, 0.1205], ["Te", "4i", 0.4066, 0, 0.5967], ["Se", "4i", 0.2269, 0, 0.2338]], "relaxed_in": "r²SCAN+rVV10", "starting_structure": "a calculated one, made by putting other elements into a structure from the Materials Project or the Crystallography Open Database and relaxing it with the learned potential PET-OMat"}, "values": {"band_gap_eV": 0.0, "sizes_of_the_largest_moments_within_atomic_spheres_μB": {"Ce": 0.91}}, "ground_state": {"method": "r²SCAN+rVV10", "program": "dft", "energy_above_hull_meV_per_atom": 52, "band_gap_eV": 0.0, "band_gap_with_spin_orbit_eV": 0.0, "magnetic_order": "antiferromagnetic"}, "notes_on_the_results": {"notes": ["The remaining notes are on the crystal's structure and ground state.", "The crystal's relaxation began in space group Immm with 9 atoms in the primitive cell, and didn't keep that symmetry."]}, "run_times": {"this_property": ["HSE06 single point with band energies (18 atoms, 36 k-points, bands at 4 k-points, spin-polarised): 61 min on 32 vCPUs (AMD EPYC).", "PBEsol+U single point, 2 runs (18 atoms, 10 k-points, spin-polarised): 34 to 62 s each on 4 vCPUs (AMD EPYC).", "PBEsol+U search for the lowest filling of the orbitals (18 atoms, 10 k-points, spin-polarised, light settings): 81 s on 4 vCPUs (AMD EPYC).", "HSE06 single point with band energies, with its SCF unconverged, 2 runs (18 atoms, 36 k-points, bands at 4 k-points, spin-polarised): 3.2 to 5.8 min each on 32 vCPUs (AMD EPYC).", "Together these used 37 vCPU-hours."]}}